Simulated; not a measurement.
{"formula": "Mg4PdPt2Ag", "space_group": "R-3m", "property": "surface energy and work function", "of": {"face": "(0 1 -1 2)", "terminations": ["PdAg, with 2 Mg at 0.92 Å beneath it as cut", "2 Mg, with 2 Pt at 0.92 Å beneath it as cut"]}, "method": {"name": "r²SCAN on a slab", "program": "dft", "known_error": "In our r²SCAN tests, work functions were 0.2 eV too low on average and up to 0.7 (37 faces of 16 crystals), and five elements' mean surface energies within 21% of measurement; compounds' are untested."}, "notes": ["The surface stress is rough: in our test on one face of a metal, it went from 0.8 to 1.9 N/m with the mesh and the thickness.", "The cut breaks 17.1 Mg–Mg (3.12 to 3.24 Å), 11.4 Mg–Ag (2.77 to 2.80 Å), 11.4 Mg–Pd (2.70 to 2.74 Å), 11.4 Mg–Pt (2.73 to 2.78 Å), 8.6 Pd–Pt (3.19 Å) and 8.6 Pt–Ag (3.17 Å) bonds per nm², for the two new faces together.", "The slab's two sides differ, so its energy and stress are their means, and any pair of numbers is in the order of the terminations.", "The slab is bare and stoichiometric. A learned potential (PET-OMat) chose its cut and starting positions, from which r²SCAN relaxed it, with its middle held. A reconstruction may have been missed, and no other thickness was tried.", "The values leave out spin–orbit coupling."], "values": {"mean_surface_energy_J_per_m2": 1.3, "work_function_eV": [4.11, 3.33], "mean_tensile_surface_stress_averaged_over_directions_N_per_m": 1.4, "outer_atoms_move_out_from_slab_middle_A": [{"Ag": -0.18, "Pd": -0.29}, {"Mg": -0.08}]}, "structure": {"cell": {"a": 4.497, "c": 22.033}, "sites": [["Mg", "6c", 0, 0, 0.1227], ["Mg", "6c", 0, 0, 0.3727], ["Pd", "3a", 0, 0, 0], ["Pt", "6c", 0, 0, 0.2492], ["Ag", "3b", 0, 0, 0.5]], "relaxed_in": "r²SCAN", "starting_structure": "a calculated one from the Alexandria database", "slab": {"atoms": 24, "thickness_A": 11.0, "surface_cell": {"a": 4.5, "b": 7.79, "gamma": 90.0}}}, "ground_state": {"method": "r²SCAN", "program": "dft", "energy_above_hull_meV_per_atom": 7, "magnetic_order": "none"}, "notes_on_the_results": {"notes": ["Another cut of this face gives 1.26 J/m², as the mean of its two sides."]}, "run_times": {"this_property": ["The learned potential PET-OMat, first guess at the structure, which DFT may not use (8 atoms): 10 s on 4 vCPUs (AMD EPYC).", "The learned potential PET-OMat, screening and relaxations of candidate slabs, 3 runs (at most 112 atoms): from 51 s (1 face) to 2.1 min (15 faces) on 16 vCPUs, summing to 3.9 min.", "r²SCAN relaxation in a fixed cell, 6 runs (cell with vacuum): from 16 s (16 atoms, 81 k-points, 3 steps) to 3.2 min (48 atoms, 25 k-points, 4 steps) on 16 vCPUs, summing to 8.0 min.", "r²SCAN single point, 10 runs: from 32 s (32 atoms, 91 k-points, cell with vacuum) to 4.5 min (48 atoms, 49 k-points, cell with vacuum) on 16 vCPUs, summing to 15 min.", "r²SCAN single point, 2 runs (8 atoms): 69 s (1,521 k-points) and 2.2 min (1,547 k-points) on 4 vCPUs (Intel Xeon).", "Together these used 7.5 vCPU-hours.", "These runs were for 6 cuts of its faces together."]}}